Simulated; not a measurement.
{"formula": "WAl4", "space_group": "Cm", "property": "pair of antisites", "of": {"defect": "Al and W on each other's sites", "charge": 0}, "method": {"name": "r²SCAN supercell, relaxed in a fixed cell", "program": "dft", "known_error": "It wasn't checked against measurement; in seven tests a larger cell changed it by up to 0.34 eV, and may change it by more where the two atoms aren't neighbours or leave their sites."}, "notes": ["Two nearby atoms of unlike elements, from among Al and W, were exchanged in a supercell of 60 atoms that repeats every 10.5 Å, and all atoms were relaxed in the fixed cell.", "An element's sites are numbered in the order in which the structure lists them.", "The values leave out spin–orbit coupling."], "structure": {"cell": {"a": 5.242, "b": 17.69, "c": 5.201, "beta": 99.76}, "sites": [["W", "2a", 0, 0, 0], ["W", "4b", 0.1609, 0.3634, 0.6634], ["Al", "2a", 0.4862, 0, 0.8404], ["Al", "2a", 0.8431, 0, 0.4791], ["Al", "4b", 0.1749, 0.1181, 0.7762], ["Al", "4b", 0.2986, 0.2341, 0.4129], ["Al", "4b", 0.3165, 0.3753, 0.1872], ["Al", "4b", 0.3359, 0.0769, 0.3029], ["Al", "4b", 0.4671, 0.2496, 0.9212]], "relaxed_in": "r²SCAN", "starting_structure": "a calculated one from the Materials Project"}, "values": {"energy_to_exchange_two_nearby_atoms_eV": 1.17}, "ground_state": {"method": "r²SCAN", "program": "dft", "energy_above_hull_meV_per_atom": 34, "magnetic_order": "none"}, "notes_on_the_results": {"notes": ["The cheapest pair is Al7–W2 (2.70 Å), whose exchange takes 1.17 eV.", "The mean distance to the atoms that were nearest to each site goes from 2.74 to 2.77 Å with W on Al7's site (1 W and 9 Al, which end at 2.62 to 3.31 Å) and from 2.73 to 2.82 Å with Al on W2's site (10 Al and 1 W, which end at 2.65 to 3.06 Å). The only distance that shortens by 0.4 Å or more, to under 3.6 Å, is Al–W, from 3.77 to 3.03 Å.", "A learned potential (PET-OMat) gave DFT its first guesses, and found no other low minimum by pushing the atoms around this pair, leaving aside any in which it goes back. Also relaxed: Al7–W2 (2.77 Å), 0.45 eV higher; Al4–W2 (2.79 Å), 0.49 eV higher; Al4–W2 (2.73 Å), 0.56 eV higher; Al6–W2 (2.54 Å), 0.69 eV higher; Al7–W1 (4.45 Å), 0.72 eV higher; Al5–W2 (2.72 Å), 0.74 eV higher; Al7–W1 (5.10 Å), 0.85 eV higher; Al5–W1 (2.66 Å), 1.00 eV higher; Al5–W2 (2.74 Å), 1.00 eV higher; Al3–W2 (2.73 Å), 1.06 eV higher; Al1–W1 (2.81 Å), 1.17 eV higher; Al3–W1 (2.63 Å), 1.21 eV higher. That comparison is only on the relaxation's coarser k-points. Further pairs were relaxed only with that potential, which puts Al3–W2 (2.68 Å), Al6–W1 (2.55 Å), Al2–W1 (2.69 Å) and 6 more higher, though it can misrank them."]}, "run_times": {"this_property": ["The learned potential PET-OMat, relaxations of a supercell with an antisite pair (60 atoms, 22 defect positions): 33 s on 16 vCPUs (Intel Xeon).", "r²SCAN relaxation in a fixed cell, 14 runs (60 atoms, 3×3×3 k-mesh): from 46 s (7 steps) to 82 s (9 steps) on 16 vCPUs (AMD EPYC), summing to 14 min.", "r²SCAN single point, 28 runs: from 39 s (15 atoms, 672 k-points) to 3.0 min (60 atoms, 168 k-points) on 16 vCPUs, summing to 40 min.", "r²SCAN single point (15 atoms, 108 k-points): 19 s on 4 vCPUs (AMD EPYC).", "Together these used 15 vCPU-hours.", "Its runs, timed or not, include those on the perfect crystal."]}}